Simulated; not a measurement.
{"property": "charge levels of a point defect", "host": "silicon", "formula": "Si", "space_group": "Fd-3m", "defect": "Sn on a site of Si", "symbol": "Sn_Si", "method": "The defects' values and the gaps are calculated by DFT, and not measured. The main ones are the hybrid HSE06's, with r²SCAN's beside them where those were obtained. The program is the DFT code, a plane-wave PAW code, at 420 eV, with one mean-value k-point in each supercell. In every functional the cell is held at r²SCAN's lattice, and the host's sites and the distances between them are r²SCAN's. At each charge r²SCAN relaxed many starts in the small cell (sites, bonds made or broken, spins and random moves), and the best of those in the main cell. HSE06 then relaxed the best few at the charges that might be stable, with further starts where a carrier might settle on one atom. In the main cell the lowest states' energies add r²SCAN's change from that k-point to a 2×2×2 mesh. Charged cells have Kumagai and Oba's correction (Phys. Rev. B 89, 195205), by our own code, with the static permittivity. Band edges are the perfect crystal's in the same functional, a hybrid's from a coarse mesh plus r²SCAN's change to a fine one, and they aren't shifted to the measured gap. As a check of the size, r²SCAN's lowest structures were relaxed again in the large cell. There is no spin–orbit coupling, dispersion term or vibrational energy. Each run's spin is collinear and fixed. Open shells with no net spin were tried only on dangling bonds in a covalent crystal, or where some moments had turned over by themselves. Holes on separate anions were mostly tried only with parallel spins, so their net spin is undecided.", "known_error": "Against 60 measured levels of pairs, most of them in Si and none a deep one in an oxide, this method's HSE06 missed by 0.09 eV on average and by at most 0.42, so close levels or spins may be in the wrong order, and 14 of the 60 came out metastable or at or beyond a band's edge. Against 18 measured binding energies HSE06 missed by 0.21 eV on average and by at most 0.74, nearly always binding too strongly. Other functionals' values weren't checked against measurements. Levels in wide-gap oxides and nitrides are probably less sure, since they move with the share of exact exchange. The large cell moved about 95% of r²SCAN's levels and bindings by 0.09 eV or less, though it tends to move a layered host's further. Searching 61 defects again, with three times the random moves, found a lower state in HSE06 for 5 of them, by 0.2 to 0.5 eV, and at 7 of 183 stable charges.", "definitions": "Each charge has the lowest sites, shape and spin that were found for it, so a level may join states on unlike sites. Levels are thermodynamic. Stable charges, structures and unlabelled values are HSE06's. A level at or just beyond an edge is of a localised state, and may lie inside the real gap, above all where HSE06's is too narrow. Another functional's values are for the same charges, from its own valence band, and may lie outside its own gap. They're left out where no such state was obtained in it, or its lowest isn't counted. A state isn't counted if a carrier has over 30% of its weight spread on the far half of the atoms, so shallow, hydrogen-like levels are missing, and such a donor or acceptor shows as charged across the gap. Nor is one in which the host breaks down at an extreme charge, by joining its anions with more holes than the parts bring or by further atoms leaving their sites, though most that have a milder charge's shape do count, as do most pairs with v_O at +2. Such states weren't searched in full. A state's energy is its cell's less the perfect cell's, with its electrons exchanged at the valence band's top and no reservoir for its atoms. Its nearest atoms are in Å from its middle. An atom's moment is the spin in its share of the cell, which can be a neighbour's dangling bond's. A small v is a vacancy.", "notes_with_values_in_HSE06_unless_they_name_another_method": [], "band_gap_eV": {"HSE06": 1.14, "r2SCAN": 0.77}, "stable_charges_in_HSE06": [0], "charge_transition_levels": [], "states": [{"method": "HSE06, with r²SCAN's change to the finer mesh in its energy", "charge": 0, "stable_for_fermi_levels_eV": [0.0, 1.14], "net_spin_μB": 0, "structure": "One Sn lies on a 4-fold site of Si, with 4 Si at 2.53 Å.", "energy_eV": {"HSE06": -5391.462}, "of_which_Kumagai_Oba_correction_eV": 0, "nearest_atoms": ["Sn 0.00 0.00 0.00", "Si 1.46 1.46 1.46", "Si -1.46 1.46 -1.46", "Si 1.46 -1.46 -1.46", "Si -1.46 -1.46 1.46"]}], "search": {"charges_tried": [-2, -1, 0, 1, 2], "r2SCAN_relaxations_in_the_small_cell": 147, "r2SCAN_relaxations_in_the_main_cell": 5, "HSE06_relaxations": 1}, "host_crystal": {"lattice": "relaxed in r²SCAN", "primitive_cell_Å": ["0.0000 2.7221 -2.7221", "-2.7221 -2.7221 0.0000", "0.0000 2.7221 2.7221"], "atoms_Å": ["Si -2.0415 0.6805 -2.0416", "Si -0.6805 2.0416 2.0416"], "static_permittivity_in_r2SCAN_xx_yy_zz": [11.7, 11.7, 11.7], "supercells": {"small": {"atoms": 64, "nearest_image_Å": 10.9}, "main": {"atoms": 216, "nearest_image_Å": 16.3, "matrix": [[-3, -6, -3], [-3, 0, 3], [-3, 0, -3]], "k_point": [0.23, -0.23, -0.25]}, "large": {"atoms": 512, "nearest_image_Å": 21.8}}}, "run_times": ["search of many r²SCAN relaxations, four at a time, in the small cell, 5 runs (64 atoms): 266 to 564 s each on 16 vCPUs (AMD EPYC).", "r²SCAN relaxation, in the main cell, 6 runs: 70 to 180 s each on 8 vCPUs (AMD EPYC).", "HSE06 band edges, in the primitive cell (2 atoms): 7 s on 32 vCPUs (AMD EPYC).", "r²SCAN band edges, in the primitive cell, 2 runs (2 atoms): 6 to 14 s each on 32 vCPUs (AMD EPYC).", "HSE06 relaxation, in the main cell, 2 runs: 7 to 8 s each on one H100.", "r²SCAN single point, in the main cell on 2×2×2 k-points, 3 runs: 87 to 112 s each on 16 vCPUs (AMD EPYC).", "r²SCAN single point, in the main cell: 62 s on 8 vCPUs (AMD EPYC).", "r²SCAN relaxation, in the large cell: 113 s on 32 vCPUs (AMD EPYC).", "r²SCAN relaxation, in the large cell: 8 s on one H100."]}